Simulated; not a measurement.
{"formula": "Ba3Zn4Si2", "space_group": "C2/m", "property": "surface energy and work function", "of": {"face": "(2 0 -1)", "terminations": ["Ba, with Zn at 0.39 Å beneath it as cut", "Zn, with Zn at 1.34 Å beneath it as cut"]}, "method": {"name": "r²SCAN on a slab", "program": "dft", "known_error": "In our r²SCAN tests on four faces of Fe and Ni, work functions were 0.25 to 1.0 eV too low, and Fe's mean surface energy matched measurement; other magnets' are untested."}, "notes": ["The slab was started in the crystal's magnetic order, and no other was tried at the face.", "The surface stress is rough: in our test on one face of a metal, it went from 0.8 to 1.9 N/m with the mesh and the thickness.", "The cut breaks 21.9 Ba–Zn (3.50 to 3.71 Å), 4.4 Ba–Si (3.53 Å), 2.2 Zn–Si (2.49 Å) and 2.2 Zn–Zn (2.75 Å) bonds per nm², for the two new faces together.", "The slab's two sides differ, so its energy and stress are their means, and any pair of numbers is in the order of the terminations.", "The slab is bare and stoichiometric. A learned potential (PET-OMat) chose its cut and starting positions, from which r²SCAN relaxed it, with its middle held. A reconstruction may have been missed, and no other thickness was tried."], "caution": "The crystal's structure or ground state is in some doubt; see the notes after the results.", "structure": {"cell": {"a": 12.464, "b": 4.342, "c": 9.163, "beta": 96}, "sites": [["Ba", "2a", 0, 0, 0], ["Ba", "4i", 0.3377, 0, 0.3395], ["Zn", "4i", 0.0595, 0, 0.3818], ["Zn", "4i", 0.2791, 0, 0.9341], ["Si", "4i", 0.3867, 0, 0.7201]], "relaxed_in": "r²SCAN", "starting_structure": "a calculated one from the Alexandria database", "slab": {"atoms": 18, "thickness_A": 10.8, "surface_cell": {"a": 4.34, "b": 10.75, "gamma": 78.3}}}, "values": {"mean_surface_energy_J_per_m2": 0.69, "work_function_eV": [2.05, 3.08], "mean_tensile_surface_stress_averaged_over_directions_N_per_m": 0.2, "outer_atoms_move_out_from_slab_middle_A": [{"Ba": -0.13}, {"Zn": -0.29}]}, "ground_state": {"method": "r²SCAN", "program": "dft", "energy_above_hull_meV_per_atom": 30, "magnetic_order": "ferromagnetic", "kind_of_order_is_decided_in_this_method": false}, "notes_on_the_results": {"notes": ["Another cut of this face gives 0.73 J/m², as the mean of its two sides.", "Another cut of this face gives 0.76 J/m².", "The remaining notes are on the crystal's structure and ground state.", "The magnetic order is undecided, since the lowest states are too close to rank with confidence. DFT often gives a metal weak moments that the real one lacks, so this one's may not be real."]}, "run_times": {"this_property": ["The learned potential PET-OMat, first guess at the structure, which DFT may not use (9 atoms): 9 s on 4 vCPUs (AMD EPYC).", "The learned potential PET-OMat, screening and relaxations of candidate slabs, 3 runs (at most 96 atoms): from 47 s (1 face) to 2.1 min (15 faces) on 16 vCPUs, summing to 3.8 min.", "r²SCAN relaxation in a fixed cell, 6 runs (spin-polarised, cell with vacuum): from 2.5 min (18 atoms, 36 k-points, 5 steps) to 6.2 min (36 atoms, 18 k-points, 5 steps) on 16 vCPUs (Intel Xeon), summing to 25 min.", "r²SCAN single point, 11 runs (spin-polarised): from 50 s (9 atoms, 858 k-points) to 24 min (36 atoms, 39 k-points, cell with vacuum) on 16 vCPUs, summing to 61 min.", "Together these used 24 vCPU-hours.", "These runs were for 6 cuts of its faces together."]}}